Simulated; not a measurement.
{"formula": "Gd2ZnSb4", "space_group": "P-4m2", "property": "relaxed structure and formation energy", "method": {"name": "r²SCAN+rVV10", "program": "dft"}, "notes": ["A learned potential took the relaxation's first steps, and DFT finished it. No distortion of lower symmetry was looked for, except any that an order of spins or orbitals brings, so the crystal may be unstable against one.", "The values with spin–orbit coupling rest on a further run, with no atom moved and the spins started along c. All the others leave it out.", "The hull is built from a list of measured and predicted phases of these elements, in the same method. Most of those were relaxed by a learned potential and then loosely by DFT, which in a few left the potential's cell as it was.", "The states at the Fermi level are averaged over about 0.1 eV.", "A label such as Sb1 counts that element's sites, in the structure's order.", "Our list of phases has no other structure of this formula, so none was compared."], "caution": "Some of these results are doubtful; see the notes after them.", "values": {"formation_energy_eV_per_atom": -0.801, "energy_above_hull_meV_per_atom": 0, "cohesive_energy_eV_per_atom": 3.86, "band_gap_eV": 0.0, "states_at_fermi_level_per_eV_per_atom": 0.3, "unenhanced_sommerfeld_coefficient_mJ_per_K2_per_mol_of_atoms": 0.72, "density_g_per_cm3": 7.84, "volume_Å3_per_atom": 26.23, "magnetic_order": "antiferromagnetic", "kind_of_order_is_decided_in_this_method": true, "net_moment_μB_per_formula_unit": 0.0, "formation_energy_with_spin_orbit_eV_per_atom": -0.804, "band_gap_with_spin_orbit_eV": 0.0, "states_at_fermi_level_with_spin_orbit_per_eV_per_atom": 0.31, "dimensions_of_bonding": 3, "is_polar": false, "nearest_neighbours_Å": {"Zn–Sb": 2.64, "Sb–Sb": 3.04, "Gd–Sb": 3.19}, "neighbours": {"Gd": "8 Sb (4 at 3.19 and 4 at 3.28 Å) and 2 Zn at 3.29 Å", "Zn": "4 Sb at 2.64 Å and 4 Gd at 3.29 Å", "Sb1": "4 Sb at 3.04 Å and 4 Gd at 3.28 Å", "Sb2": "4 Sb at 3.04 Å and 4 Gd at 3.28 Å", "Sb3": "2 Zn at 2.64 Å (109° apart) and 4 Gd at 3.19 Å"}, "lowest_mixture_of_other_formulas": [{"formula": "GdSb", "space_group": "Fm-3m", "share_of_atoms": 0.571, "formation_energy_eV_per_atom": -1.355, "structure_is_from": "the Materials Project"}, {"formula": "ZnSb2", "space_group": "P2_1/c", "share_of_atoms": 0.429, "formation_energy_eV_per_atom": -0.056, "structure_is_by_analogy": true}], "energy_above_that_mixture_meV_per_atom": -3}, "structure": {"cell": {"a": 4.299, "c": 9.934}, "sites": [["Gd", "2g", 0, 0.5, 0.2507], ["Zn", "1a", 0, 0, 0], ["Sb", "1c", 0.5, 0.5, 0.5], ["Sb", "1d", 0, 0, 0.5], ["Sb", "2g", 0, 0.5, 0.8452]], "relaxed_in": "r²SCAN+rVV10", "before_relaxation": {"source": "a calculated one, made by putting other elements into a structure from the Materials Project or the Crystallography Open Database and relaxing it with the learned potential PET-OMat", "space_group": "P-4m2", "cell": {"a": 4.335, "c": 10.082}, "sites": [["Gd", "2g", 0, 0.5, 0.251], ["Zn", "1a", 0, 0, 0], ["Sb", "1c", 0.5, 0.5, 0.5], ["Sb", "1d", 0, 0, 0.5], ["Sb", "2g", 0, 0.5, 0.8404]]}}, "notes_on_the_results": {"notes": ["The formation energy is relative to ferromagnetic hcp Gd, hcp Zn and rhombohedral Sb.", "The relaxed crystal is itself among the listed phases, one built by analogy with a form of Tb₂ZnSb₄.", "r²SCAN+rVV10 can choose the wrong magnetic order in a metal."], "on_the_method": {"known_error": "On compounds with a large volume per atom in our tests, it missed measured formation enthalpies by 0.06 eV per atom and volumes by 1.7% on average. Its competing phases and elements may have used any of our builds. Put on one zero, their energies agreed within 0.13 meV per atom in nine of ten, but about one magnetic run in fifty ended in another state."}}, "run_times": {"relaxation_and_ground_state": ["r²SCAN+rVV10 single point, 3 runs (7 atoms, spin-polarised): from 24 s (64 k-points) to 41 s (256 k-points, light settings) on 4 vCPUs (Intel Xeon), summing to 1.8 min.", "r²SCAN+rVV10 single point, 9 runs (spin-polarised): from 13 s (14 atoms, 128 k-points, light settings) to 72 s (28 atoms, 128 k-points) on 16 vCPUs (Intel Xeon), summing to 4.1 min.", "r²SCAN+rVV10 relaxation, 5 runs (spin-polarised): from 22 s (7 atoms, 196 k-points, 5 steps) to 2.0 min (28 atoms, 128 k-points, 4 steps) on 16 vCPUs (Intel Xeon), summing to 4.1 min.", "r²SCAN+rVV10 single point with band energies (28 atoms, 128 k-points, bands at 42 k-points, spin-polarised): 1.8 min on 16 vCPUs (Intel Xeon).", "r²SCAN+rVV10 single point with density of states (28 atoms, 32 k-points, 256-point k-mesh for the density of states, spin-polarised): 79 s on 16 vCPUs (Intel Xeon).", "r²SCAN+rVV10+SOC single point with density of states (28 atoms, 32 k-points, 256-point k-mesh for the density of states): 3.3 min on 16 vCPUs (Intel Xeon).", "Together these used 4.0 vCPU-hours."]}}